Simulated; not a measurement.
{"formula": "AuNb8Se20", "space_group": "C2/m", "property": "Mössbauer parameters", "of": {"nucleus": "197Au"}, "method": {"name": "r²SCAN+rVV10", "program": "dft", "known_error": "Those of linear gold(I) were 11 to 38% too small, and those of square-planar gold(III) up to 1.9 mm/s off, most of all where the measured one is near zero. These runs use the DFT code's usual PAW data, as the ground state did."}, "notes": ["The hyperfine field rests on the calculated magnetic order, leaves out its orbital and dipolar parts, which can be as large, and isn't given as a value. It has hardly been tested at this nucleus, and may be several times off.", "Spin–orbit coupling is left out, which can move the gradients at and beside Au. In our tests it moved some heavy elements' by next to nothing, and Bi's in Bi₂Se₃ by over half.", "The gradients are those of the magnetic state, whose order, uneven filling of the orbitals or slight distortion can give a site a gradient or an asymmetry that the structure's symmetry forbids."], "structure": {"cell": {"a": 20.441, "b": 3.463, "c": 19.475, "beta": 107.04}, "sites": [["Au", "2a", 0, 0, 0], ["Nb", "4i", 0.1715, 0, 0.8114], ["Nb", "4i", 0.2263, 0, 0.279], ["Nb", "4i", 0.3489, 0, 0.5558], ["Nb", "4i", 0.4169, 0, 0.0989], ["Se", "4i", 0.0179, 0, 0.1328], ["Se", "4i", 0.0508, 0, 0.3913], ["Se", "4i", 0.098, 0, 0.5174], ["Se", "4i", 0.1223, 0, 0.0063], ["Se", "4i", 0.1736, 0, 0.6772], ["Se", "4i", 0.2433, 0, 0.4278], ["Se", "4i", 0.2891, 0, 0.0857], ["Se", "4i", 0.303, 0, 0.8256], ["Se", "4i", 0.3629, 0, 0.6985], ["Se", "4i", 0.4277, 0, 0.2342]], "relaxed_in": "r²SCAN+rVV10", "starting_structure": "a guess, made by putting other elements into another crystal's structure, and relaxing or resizing it with learned potentials"}, "values": {"sites": {"Au": {"isomer_shift_mm_per_s": null, "quadrupole_splitting_mm_per_s": 2.64, "Vzz_1e21_V_per_m2": 24.5, "asymmetry": 0.3, "Vzz_axis": "along b", "contact_hyperfine_field_T": null}}}, "ground_state": {"method": "r²SCAN+rVV10", "program": "dft", "energy_above_hull_meV_per_atom": 0, "magnetic_order": "ferromagnetic", "kind_of_order_is_decided_in_this_method": false}, "notes_on_the_results": {"notes": ["The parameters are for atoms at rest. Velocities are for the γ ray of 77.3 keV. The splitting has the sign of eQVzz, for the ground level's tabulated quadrupole moment Q of +547 mb (Stone, IAEA, INDC(NDS)-0833, 2021).", "At Au the isomer shift comes out as +1.99 mm/s.", "At Au the calculation gives a contact hyperfine field of +5.3 T, counted as positive along the crystal's net spin moment.", "By Löwdin's projections in the DFT code, Au's d orbitals hold 9.46 electrons, and dxy + dx²−y² − (dxz + dyz)/2 − dz² is −0.33, with z along the axis of Vzz. These counts move charge from anions to cations, so they compare only between sites with like neighbours, and to about 0.03 electron. A positive imbalance makes Vzz more positive, but uneven p orbitals, which aren't counted, often outweigh it.", "The isomer shift is against a source in Pt, from the density at the nucleus by a straight line that is fitted to the measured shifts of 12 sites. It misses those by nearly a fifth of their range, so the shift isn't given as a value.", "The remaining notes are on the crystal's structure and ground state.", "The magnetic order is undecided, since a further order might lie lower by a rougher run, and the search that included it couldn't be completed. DFT often gives a metal weak moments that the real one lacks, so this one's may not be real."]}, "run_times": {"this_property": ["r²SCAN+rVV10 single point with electric field gradients (29 atoms, 192 k-points, spin-polarised): 8.1 min on 16 vCPUs (Intel Xeon).", "r²SCAN+rVV10 single point with electric field gradients on a coarser k-mesh as a check (29 atoms, 96 k-points, spin-polarised): 2.1 min on 16 vCPUs (Intel Xeon).", "r²SCAN+rVV10 single point (29 atoms, 180 k-points, spin-polarised): 6.3 min on 16 vCPUs (Intel Xeon).", "Together these used 4.4 vCPU-hours."]}}